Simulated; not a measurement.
{"formula": "La2Al2Ge", "space_group": "Cmcm", "property": "surface energy and work function", "of": {"face": "(0 0 1)", "termination": "La2Al2Ge, with La2Al2Ge at 2.29 Å beneath it as cut"}, "method": {"name": "r²SCAN on a slab", "program": "dft", "known_error": "In our r²SCAN tests on four faces of Fe and Ni, work functions were 0.25 to 1.0 eV too low, and Fe's mean surface energy matched measurement; other magnets' are untested."}, "notes": ["The slab was started in the crystal's magnetic order, and no other was tried at the face.", "The surface stress is rough: in our test on one face of a metal, it went from 0.8 to 1.9 N/m with the mesh and the thickness.", "The cut breaks 17.7 La–Al (3.28 to 3.39 Å), 10.6 La–Ge (3.22 to 3.52 Å), 3.5 La–La (3.94 Å) and 1.8 Al–Al (2.62 Å) bonds per nm², for the two new faces together.", "The slab is bare and stoichiometric. A learned potential (PET-OMat) chose its cut and starting positions, from which r²SCAN relaxed it. A reconstruction may have been missed, and no other thickness was tried.", "The remaining notes are on the crystal's structure and ground state.", "r²SCAN can give a metal moments that are too large, or that the real one lacks, and can choose the wrong order."], "caution": "The crystal's structure or ground state is in some doubt; see the notes after the results.", "values": {"surface_energy_J_per_m2": 1.24, "work_function_eV": 3.45, "tensile_surface_stress_averaged_over_directions_N_per_m": 1.2, "outer_atoms_move_out_from_slab_middle_A": {"La": -0.03, "Al": {"least": -0.07, "greatest": 0.09}, "Ge": -0.29}}, "structure": {"cell": {"a": 4.17, "b": 27.106, "c": 4.58}, "sites": [["La", "4c", 0, 0.0745, 0.25], ["La", "4c", 0, 0.705, 0.25], ["Al", "4c", 0, 0.3814, 0.25], ["Al", "4c", 0, 0.4766, 0.25], ["Ge", "4c", 0, 0.8268, 0.25]], "relaxed_in": "r²SCAN", "starting_structure": "a calculated one from the Materials Project", "slab": {"atoms": 30, "thickness_A": 13.7, "surface_cell": {"a": 4.17, "b": 13.71, "gamma": 98.7}}}, "ground_state": {"method": "r²SCAN", "program": "dft", "energy_above_hull_meV_per_atom": 2, "magnetic_order": "ferromagnetic", "kind_of_order_is_decided_in_this_method": false}, "notes_on_the_results": {"notes": ["The remaining notes are on the crystal's structure and ground state.", "The magnetic order is undecided, since the lowest states are too close to rank with confidence."]}, "run_times": {"this_property": ["The learned potential PET-OMat, first guess at the structure, which DFT may not use (10 atoms): 8 s on 4 vCPUs (AMD EPYC).", "The learned potential PET-OMat, screening and relaxations of candidate slabs, 3 runs (at most 96 atoms): from 30 s (1 face) to 3.1 min (15 faces) on 16 vCPUs (AMD EPYC), summing to 4.4 min.", "r²SCAN relaxation in a fixed cell, 4 runs (spin-polarised, cell with vacuum, 5 steps): from 24 s (10 atoms, 72 k-points) to 2.6 min (30 atoms, 27 k-points) on 16 vCPUs (AMD EPYC), summing to 5.2 min.", "r²SCAN single point (10 atoms, 156 k-points, cell with vacuum): 31 s on 4 vCPUs (AMD EPYC).", "r²SCAN single point, 6 runs: from 22 s (10 atoms, 780 k-points) to 2.6 min (30 atoms, 52 k-points, spin-polarised, cell with vacuum) on 16 vCPUs (AMD EPYC), summing to 8.2 min.", "Together these used 4.8 vCPU-hours.", "These runs were for 3 cuts of its faces together."]}}